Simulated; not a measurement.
{"formula": "Sr2Mg5Au3", "space_group": "Cmc2_1", "property": "Mössbauer parameters", "of": {"nucleus": "197Au"}, "method": {"name": "r²SCAN", "program": "dft", "known_error": "Those of linear gold(I) were 11 to 38% too small, and those of square-planar gold(III) up to 1.9 mm/s off, most of all where the measured one is near zero."}, "notes": ["Spin–orbit coupling is left out, which can move the gradients at and beside Au. In our tests it moved some heavy elements' by next to nothing, and Bi's in Bi₂Se₃ by over half.", "The line was fitted to shifts from −1.47 to +2.45 mm/s, so one outside that range may be further off."], "caution": "Some of these results are doubtful; see the notes after them.", "values": {"sites": {"Au1": {"isomer_shift_mm_per_s": null, "quadrupole_splitting_mm_per_s": 2.04, "Vzz_1e21_V_per_m2": 17.9, "asymmetry": 0.68, "Vzz_axis": "towards a neighbouring Sr"}, "Au2": {"isomer_shift_mm_per_s": null, "quadrupole_splitting_mm_per_s": -0.36, "Vzz_1e21_V_per_m2": -3.29, "asymmetry": 0.34, "Vzz_axis": "along a"}, "Au3": {"isomer_shift_mm_per_s": null, "quadrupole_splitting_mm_per_s": -1.09, "Vzz_1e21_V_per_m2": -10.2, "asymmetry": 0.17, "Vzz_axis": "at 58° to its shortest bond (to Mg)"}}}, "structure": {"cell": {"a": 4.564, "b": 27.637, "c": 7.641}, "sites": [["Sr", "4a", 0, 0.0263, 0], ["Sr", "4a", 0, 0.324, 0.0661], ["Mg", "4a", 0, 0.0967, 0.3807], ["Mg", "4a", 0, 0.2082, 0.8763], ["Mg", "4a", 0, 0.2114, 0.2617], ["Mg", "4a", 0, 0.3668, 0.5495], ["Mg", "4a", 0, 0.4434, 0.1686], ["Au", "4a", 0, 0.1134, 0.7502], ["Au", "4a", 0, 0.2653, 0.5695], ["Au", "4a", 0, 0.4545, 0.7975]], "relaxed_in": "r²SCAN", "starting_structure": "a calculated one from the Alexandria database"}, "ground_state": {"method": "r²SCAN", "program": "dft", "energy_above_hull_meV_per_atom": 55, "magnetic_order": "none"}, "notes_on_the_results": {"notes": ["The parameters are for atoms at rest. Velocities are for the γ ray of 77.3 keV. The splitting has the sign of eQVzz, for the ground level's tabulated quadrupole moment Q of +547 mb (Stone, IAEA, INDC(NDS)-0833, 2021). A site's number counts its element's sites in the structure's order.", "At Au1 the isomer shift comes out as +6.46 mm/s.", "At Au2 the isomer shift comes out as +5.71 mm/s.", "At Au2, a coarser mesh of k-points changes the quadrupole splitting by 0.06 mm/s.", "At Au3 the isomer shift comes out as +5.98 mm/s.", "By Löwdin's projections in the DFT code, Au1's d orbitals hold 9.77 electrons, and dxy + dx²−y² − (dxz + dyz)/2 − dz² is +0.02, with z along the axis of Vzz; Au2's d orbitals hold 9.79 electrons, and dxy + dx²−y² − (dxz + dyz)/2 − dz² is +0.01, with z along the axis of Vzz; Au3's d orbitals hold 9.77 electrons, and dxy + dx²−y² − (dxz + dyz)/2 − dz² is −0.01, with z along the axis of Vzz. These counts move charge from anions to cations, so they compare only between sites with like neighbours, and to about 0.03 electron. A positive imbalance makes Vzz more positive, but uneven p orbitals, which aren't counted, often outweigh it.", "The isomer shift is against a source in Pt, from the density at the nucleus by a straight line that is fitted to the measured shifts of 12 sites. It misses those by nearly a fifth of their range, so the shift isn't given as a value."]}, "run_times": {"this_property": ["r²SCAN single point with electric field gradients (20 atoms, 450 k-points): 98 s on 16 vCPUs (Intel Xeon).", "r²SCAN single point with electric field gradients on a coarser k-mesh as a check (20 atoms, 288 k-points): 4.5 min on 4 vCPUs (Intel Xeon).", "r²SCAN single point (20 atoms, 288 k-points): 74 s on 16 vCPUs (Intel Xeon).", "Together these used 64 vCPU-minutes."]}}